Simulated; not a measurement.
{"formula": "Ti5Ga4", "space_group": "P6_3/mcm", "property": "magnetic ground state among collinear orders", "method": {"name": "r²SCAN", "program": "dft", "known_error": "On metals with no moment on V to Ni or in an f shell in our tests, it told rightly whether a magnet has a net moment or is an antiferromagnet in 4 of 7, gave moments to 7 of 18 that have no magnetic order, and made weak magnets' moments several times too large. Its competing phases and elements may have used one too. Put on one zero, their energies agreed within 0.13 meV per atom in nine of ten, but about one magnetic run in fifty ended in another state."}, "notes": ["The moments are spins alone, and a site's is that within a sphere whose radius is about 0.4 of its atom's shortest bond.", "A label such as Ti1 counts that element's sites, in the structure's order.", "The polarisation is averaged over about 0.1 eV.", "r²SCAN can give a metal moments that are too large, or that the real one lacks, and can choose the wrong order."], "caution": "Some of these results are doubtful; see the notes after them.", "structure": {"cell": {"a": 7.831, "c": 5.423}, "sites": [["Ti", "4d", "1/3", "2/3", 0], ["Ti", "6g", 0.2807, 0, 0.25], ["Ga", "2b", 0, 0, 0], ["Ga", "6g", 0.6196, 0, 0.25]], "relaxed_in": "r²SCAN", "starting_structure": "a measured one from the Crystallography Open Database"}, "values": {"magnetic_order": "ferromagnetic", "kind_of_order_is_decided_in_this_method": false, "net_moment_μB_per_formula_unit": 2.45, "magnetisation_T": 0.2, "site_moments_μB": {"Ti1": 0.65, "Ti2": 0.16}, "spin_polarisation_at_fermi_level_percent": 0, "list_of_orders": [{"order": "parallel spins", "energy_meV_per_magnetic_atom": 0}, {"order": "spins opposed in none of the Ti1–Ti1 pairs at 2.71 Å and 2/3 at 4.52 Å (0.3 to 0.7 μB on only 3/5 of the Ti)", "energy_meV_per_magnetic_atom": 2.8}, {"order": "spins opposed in none of the Ti1–Ti1 pairs at 2.71 Å and all at 4.52 Å (0.6 μB on only 2/5 of the Ti)", "energy_meV_per_magnetic_atom": 8.2}, {"order": "spins opposed in none of the Ti1–Ti1 pairs at 2.71 Å and 1/3 at 4.52 Å (0.6 μB on only 2/5 of the Ti)", "energy_meV_per_magnetic_atom": 15.0}]}, "ground_state": {"method": "r²SCAN", "program": "dft", "energy_above_hull_meV_per_atom": 18}, "notes_on_the_results": {"notes": ["By their coarse meshes of k-points, the list's energies can be several meV off.", "The magnetic order is undecided, since the lowest states are too close to rank with confidence. One of them has opposed spins and no net moment, and the values are for another.", "This is the lowest state found from 13 collinear starts. The list's distances and energies, per magnetic atom, are from rougher runs with fewer k-points, on the structure relaxed from parallel spins. With the two compared states relaxed and with the full k-points, the best other state lies 1.0 meV per magnetic atom higher. The list leaves out further states, from +15.4 up. The atoms that count as magnetic here are 2/5 of the Ti."]}}